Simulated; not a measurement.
{"formula": "Ba2AgF8", "space_group": "Immm", "property": "orbital make-up of the electronic states", "method": {"name": "r²SCAN, with Löwdin's projections of the states", "program": "our DFT code", "known_error": "In our tests on 61 crystals, our DFT code and VASP agreed within 0.05 eV on a centre and 1 point on a share nine times in ten, but another choice of orbitals often changes a share by 10 to 60% of itself, and typically moves a centre by 0.1 eV, or by 0.3 for an early metal's d and 0.7 for a metal's p."}, "notes": ["Our DFT code projects the states on free atoms' orbitals, made orthogonal by Löwdin's method, and our own script averages over energy, so counts and shares are approximate.", "A shell's centre is the mean energy of the middle 80% of its filled states, over all its element's atoms, and its marks are the means around their 10% and 90% points. Its count includes its share of the bonds, so a formally empty shell has one too.", "What a shell has below the lowest energy that is counted, as in the 2s bands of N, O and F, is left out, so its count can be short.", "Energies are from the valence-band top, and states are counted down to −12 eV, or −17 for Ba 5p. A shell may have gaps between its marks, so its centre is a mean and needn't be a level. Weight in a distant band can pull a mark far out, and the centre too.", "The shares of the highest filled and the lowest empty state are means over any states that are degenerate with them. Those within 0.3 eV can differ, since a flatter band nearby can outweigh that state.", "The rest of the states lies in shells that aren't named, such as most elements' outer s, or in no orbital, as between the atoms. Most metals' empty p shells aren't projected on, so their neighbours' counts and shares take in part of that weight.", "The empty d shell of Ba is projected on for the shares, and not for the counts.", "The d shell of Ba is wide enough to take in part of the neighbours' states, so its weight in the filled states can be too high.", "These states are calculated without spin–orbit coupling, which would split Ba 5p.", "The remaining notes are on the crystal's structure and ground state.", "Where the moments lie on non-metals, the gap in r²SCAN can be far narrower than a hybrid functional's.", "r²SCAN can choose the wrong magnetic order, or give one to a crystal that really has none."], "caution": "The crystal's structure or ground state is in some doubt; see the notes after the results.", "values": {"filled_shells": {"Ag 4d": {"electrons_per_atom": 8.9, "centre_eV": -2.81, "lower_mark_eV": -5.0, "upper_mark_eV": -0.4}, "Ba 5p": {"electrons_per_atom": 5.9, "centre_eV": -8.26, "lower_mark_eV": -8.6, "upper_mark_eV": -6.9}, "F 2p": {"electrons_per_atom": 5.6, "centre_eV": -1.36, "lower_mark_eV": -3.8, "upper_mark_eV": -0.2}}, "shares_within_0.3_eV_of_the_valence_band_top_percent": {"F 2p": 87, "Ag 4d": 9, "Ba 5d": 1, "the rest": 3}, "shares_within_0.3_eV_of_the_conduction_band_bottom_percent": {"F 2p": 95, "Ag 4d": 3, "the rest": 2}, "shares_of_the_highest_filled_state_percent": {"F 2p": 90, "Ag 4d": 7, "Ba 5d": 1, "the rest": 2}, "shares_of_the_lowest_empty_state_percent": {"F 2p": 93, "Ag 4d": 4, "the rest": 2}}, "structure": {"cell": {"a": 4.692, "b": 5.313, "c": 13.539}, "sites": [["Ag", "2a", 0, 0, 0], ["Ba", "4i", 0, 0, 0.3189], ["F", "4h", 0, 0.1891, 0.5], ["F", "4j", 0.5, 0, 0.2204], ["F", "8l", 0, 0.2412, 0.1072]], "relaxed_in": "r²SCAN", "starting_structure": "a calculated one from the Alexandria database"}, "ground_state": {"method": "r²SCAN", "program": "our DFT code", "energy_above_hull_meV_per_atom": 40, "magnetic_order": "antiferromagnetic"}, "notes_on_the_results": {"notes": ["The highest energy at which Ba 5p holds most of the states is −7.89 eV, and the next band begins 2.40 eV above that.", "The remaining notes are on the crystal's structure and ground state.", "Started from a learned potential's guess instead, DFT relaxes the crystal into another form, with space group C2/m and 15.28 Å³ per atom, which is 29 meV per atom lower, and which the energy above the hull doesn't count."]}, "run_times": {"this_property": ["Our DFT code, r²SCAN single point with density of states, 2 runs (22 atoms, 75 k-points, 847-point k-mesh for the density of states, spin-polarised): 57 to 62 s each on 16 vCPUs (AMD EPYC).", "Of these, the runs added for the analysis of the shells (methods run: r²SCAN) used 15 vCPU-minutes.", "Of these, the runs added for the analysis of the band edges (methods run: r²SCAN) used 17 vCPU-minutes.", "A calculation may also rest on runs that weren't added for it."]}}